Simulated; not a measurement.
{"formula": "C18H14Cl2PdS2", "space_group": "P-1", "property": "orbital make-up of the electronic states", "method": {"name": "r²SCAN+rVV10, with Löwdin's projections of the states", "program": "our DFT code", "known_error": "In our tests on 61 crystals, our DFT code and VASP agreed within 0.05 eV on a centre and 1 point on a share nine times in ten, but another choice of orbitals often changes a share by 10 to 60% of itself, and typically moves a centre by 0.1 eV, or by 0.3 for an early metal's d and 0.7 for a metal's p."}, "notes": ["Our DFT code projects the states on free atoms' orbitals, made orthogonal by Löwdin's method, and our own script averages over energy, so counts and shares are approximate.", "A shell's centre is the mean energy of the middle 80% of its filled states, over all its element's atoms, and its marks are the means around their 10% and 90% points. Its count includes its share of the bonds, so a formally empty shell has one too.", "Energies are from the valence-band top, and states are counted down to −12 eV, or −17 for C 2p, S 3p and Cl 3p. A shell may have gaps between its marks, so its centre is a mean and needn't be a level. Weight in a distant band can pull a mark far out, and the centre too.", "The shares of the highest filled and the lowest empty state are means over any states that are degenerate with them. Those within 0.3 eV can differ, since a flatter band nearby can outweigh that state.", "The rest of the states lies in shells that aren't named, such as most elements' outer s, or in no orbital, as between the atoms. Most metals' empty p shells aren't projected on, so their neighbours' counts and shares take in part of that weight.", "The remaining notes are on the crystal's structure and ground state.", "In a crystal of molecules, the gap in r²SCAN+rVV10 was typically 35 to 45% narrower than by G₀W₀ in our tests."], "structure": {"cell": {"a": 9.773, "b": 10.174, "c": 10.493, "alpha": 76.73, "beta": 62.38, "gamma": 67.93}, "sites": [["Pd", "2i", 0.1588, 0.3529, 0.4862], ["C", "2i", 0.1258, 0.2447, 0.1065], ["C", "2i", 0.1527, 0.3131, 0.9702], ["C", "2i", 0.1576, 0.2923, 0.2008], ["C", "2i", 0.1945, 0.9402, 0.3458], ["C", "2i", 0.2059, 0.4315, 0.9304], ["C", "2i", 0.2033, 0.8747, 0.8541], ["C", "2i", 0.2195, 0.4057, 0.1571], ["C", "2i", 0.2402, 0.4782, 0.0233], ["C", "2i", 0.2425, 0.0444, 0.3647], ["C", "2i", 0.2738, 0.7898, 0.739], ["C", "2i", 0.2855, 0.8579, 0.9379], ["C", "2i", 0.2974, 0.8009, 0.3323], ["C", "2i", 0.3908, 0.0111, 0.372], ["C", "2i", 0.4267, 0.6899, 0.7063], ["C", "2i", 0.4398, 0.7598, 0.9056], ["C", "2i", 0.4456, 0.7666, 0.3392], ["C", "2i", 0.4898, 0.3224, 0.2116], ["C", "2i", 0.4926, 0.8713, 0.3585], ["H", "2i", 0.0771, 0.1566, 0.1408], ["H", "2i", 0.0771, 0.966, 0.3441], ["H", "2i", 0.0861, 0.9555, 0.8767], ["H", "2i", 0.1264, 0.2778, 0.8962], ["H", "2i", 0.219, 0.4879, 0.8266], ["H", "2i", 0.2117, 0.8014, 0.6721], ["H", "2i", 0.2312, 0.9217, 0.0292], ["H", "2i", 0.2584, 0.72, 0.3199], ["H", "2i", 0.283, 0.5695, 0.9932], ["H", "2i", 0.3911, 0.1562, 0.6368], ["H", "2i", 0.4256, 0.0929, 0.3887], ["H", "2i", 0.4828, 0.6253, 0.6153], ["H", "2i", 0.4756, 0.3425, 0.6676], ["H", "2i", 0.5029, 0.7496, 0.9708], ["S", "2i", 0.1007, 0.2199, 0.3834], ["S", "2i", 0.2889, 0.4501, 0.2654], ["Cl", "2i", 0.0377, 0.2366, 0.7081], ["Cl", "2i", 0.2194, 0.495, 0.585]], "relaxed_in": "r²SCAN+rVV10", "starting_structure": "a measured one from the Crystallography Open Database"}, "values": {"filled_shells": {"Pd 4d": {"electrons_per_atom": 8.9, "centre_eV": -1.95, "lower_mark_eV": -4.5, "upper_mark_eV": -0.3}, "C 2p": {"electrons_per_atom": 3.1, "centre_eV": null, "lower_mark_eV": null, "upper_mark_eV": -1.1}, "H 1s": {"electrons_per_atom": 0.7, "centre_eV": -5.63, "lower_mark_eV": -9.6, "upper_mark_eV": -3.1}, "S 3p": {"electrons_per_atom": 3.8, "centre_eV": null, "lower_mark_eV": null, "upper_mark_eV": -1.1}, "Cl 3p": {"electrons_per_atom": 5.5, "centre_eV": -1.52, "lower_mark_eV": -3.5, "upper_mark_eV": -0.4}}, "shares_within_0.3_eV_of_the_valence_band_top_percent": {"Pd 4d": 51, "Cl 3p": 18, "C 2p": 14, "S 3p": 11, "the rest": 6}, "shares_within_0.3_eV_of_the_conduction_band_bottom_percent": {"Pd 4d": 35, "S 3p": 25, "Cl 3p": 23, "C 2p": 9, "the rest": 8}, "shares_of_the_highest_filled_state_percent": {"Pd 4d": 58, "C 2p": 13, "S 3p": 10, "Cl 3p": 10, "the rest": 8}, "shares_of_the_lowest_empty_state_percent": {"Pd 4d": 36, "S 3p": 25, "Cl 3p": 22, "C 2p": 9, "H 1s": 1, "the rest": 8}}, "ground_state": {"method": "r²SCAN+rVV10", "program": "our DFT code", "energy_above_hull_meV_per_atom": 158, "magnetic_order": "none"}, "notes_on_the_results": {"notes": ["Part of C 2p lies far down, among the s bands, which pull its lower mark down to −11.4 eV, and can pull its centre too, which comes out at −5.10 eV, so neither is given as a value.", "Part of S 3p lies far down, among the s bands, which pull its lower mark down to −8.6 eV, and can pull its centre too, which comes out at −4.28 eV, so neither is given as a value."]}, "run_times": {"this_property": ["Our DFT code, r²SCAN+rVV10 single point with density of states (74 atoms, 3×3×3 k-mesh, 252-point k-mesh for the density of states): 6.4 min on 16 vCPUs (Intel Xeon)."]}}